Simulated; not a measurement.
{"formula": "SrBi2Mo4O16", "space_group": "C2/c", "property": "spin–orbit splittings at the band edges", "method": {"name": "r²SCAN with spin–orbit coupling", "program": "dft", "known_error": "In our tests on 11 semiconductors with no atom heavier than tellurium, r²SCAN's split-off energies were typically 5% under the measured ones (in Carrier and Wei, arXiv:cond-mat/0403409), while its gaps are usually too narrow, and its spin splittings have had only one test against measurement (Sakano et al., arXiv:1205.3005)."}, "notes": ["The bands, and so the gap, were made self-consistent with spin–orbit coupling, with no atom moved.", "The crystal has an inversion, which with time reversal keeps every level twofold, so no band's spins are split.", "Coordinates of k are in the reciprocal axes of the conventional cell.", "The remaining notes are on the crystal's structure and ground state.", "With spin–orbit coupling a gap in r²SCAN is usually too narrow, so it needn't be nearer the real one than the gap without."], "caution": "The crystal's structure or ground state is in some doubt; see the notes after the results.", "structure": {"cell": {"a": 5.295, "b": 12.699, "c": 19.122, "beta": 90.93}, "sites": [["Sr", "4e", 0, 0.0288, 0.25], ["Bi", "8f", 0.0021, 0.1481, 0.4604], ["Mo", "8f", 0.0066, 0.2627, 0.8431], ["Mo", "8f", 0.0124, 0.4419, 0.0948], ["O", "8f", 0.1221, 0.141, 0.8183], ["O", "8f", 0.1286, 0.4198, 0.3267], ["O", "8f", 0.1466, 0.3272, 0.0517], ["O", "8f", 0.1588, 0.2462, 0.5745], ["O", "8f", 0.2145, 0.3103, 0.7172], ["O", "8f", 0.2333, 0.1456, 0.1398], ["O", "8f", 0.2371, 0.4859, 0.4635], ["O", "8f", 0.2451, 0.4581, 0.6096]], "relaxed_in": "r²SCAN", "starting_structure": "a guess, made by putting other elements into another crystal's structure, and relaxing or resizing it with learned potentials"}, "values": {"r²SCAN_gap_without_the_coupling_eV": 3.16, "r²SCAN_gap_with_the_coupling_eV": 2.93, "valence_top_at": "near k = (0.39, 0, 0.33)", "conduction_bottom_at": "near k = (0.39, 0, 0)", "valence_spin_splitting_meV": 0, "valence_spin_splitting_coefficient_α_eV_Å": 0, "conduction_spin_splitting_meV": 0, "conduction_spin_splitting_coefficient_α_eV_Å": 0}, "ground_state": {"method": "r²SCAN", "program": "dft", "energy_above_hull_meV_per_atom": 5, "magnetic_order": "none"}, "notes_on_the_results": {"notes": ["Without the coupling, neither edge is a threefold level that lies clear of the other bands, so no split-off energy is given.", "The remaining notes are on the crystal's structure and ground state.", "The ground state's band edges weren't searched for again with spin–orbit coupling, so its gap with that may be too wide.", "Without spin–orbit coupling, a wide gap in r²SCAN of an oxide of Bi is typically within about 10% of the measured edge of absorption."]}, "run_times": {"this_property": ["r²SCAN+SOC single point with band energies (46 atoms, 24 k-points, with a search for the band edges over many further k-points): 82 s on 16 vCPUs (AMD EPYC)."]}}